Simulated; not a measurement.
{"formula": "CsNa3U4Mo2O20", "space_group": "P-1", "property": "effective masses", "method": {"name": "r²SCAN without spin–orbit coupling or phonons, as the bare bands' conductivity masses, averaged over each edge's carriers at 300 K", "program": "The DFT code and BoltzTraP2 26.3.1"}, "notes": ["A carrier's mass is the harmonic mean over directions.", "The distance to the next band is the least at one k-point, among the states within 0.1 eV of the edge.", "A density-of-states mass gives the effective density of states at 300 K, and can lie under the conductivity mass where a band isn't parabolic.", "Values are capped at 50 mₑ. A heavier mass is only rough, and the interpolation's noise can make it far too light.", "In reality an actinide's 5f bands are much changed by spin–orbit coupling and by correlation, which are left out, so the figures for any edge that is made of them are only a rough guide.", "Coordinates of k are in the reciprocal axes of the conventional cell.", "The remaining notes are on the crystal's structure and ground state.", "Where empty 5f levels set the gap, that in r²SCAN can be far narrower than a hybrid functional's, and we haven't tested it against measurement.", "With spin–orbit coupling a gap in r²SCAN is usually too narrow, so it needn't be nearer the real one than the gap without."], "caution": "Some of these results are doubtful; see the notes after them.", "values": {"electron_mass_mₑ": 47, "electron_masses_by_direction_mₑ": {"at 7° from b": 21, "at 2° from c": "over 50", "normal to the bc plane": "over 50"}, "electron_density_of_states_mass_mₑ": 25, "effective_density_of_conduction_states_at_300_K_per_cm3": 3.2e+21, "conduction_bottom_at": "near k = (0.4, 0.25, 0.32)", "distance_to_the_next_conduction_band_eV": 0.0, "hole_mass_mₑ": 4.2, "hole_masses_by_direction_mₑ": {"at 14° from a": 2.4, "at 14° from the normal to the ac plane": 3.5, "normal to the ab plane": "over 50"}, "hole_density_of_states_mass_mₑ": 4.5, "effective_density_of_valence_states_at_300_K_per_cm3": 2.4e+20, "valence_top_at": "Γ", "distance_to_the_next_valence_band_eV": 0.19}, "structure": {"cell": {"a": 6.509, "b": 6.915, "c": 11.394, "alpha": 84.61, "beta": 76.43, "gamma": 80.3}, "sites": [["Cs", "1a", 0, 0, 0], ["Na", "1b", 0, 0, 0.5], ["Na", "2i", 0.0559, 0.4773, 0.6663], ["U", "2i", 0.462, 0.7641, 0.2454], ["U", "2i", 0.4932, 0.258, 0.4345], ["Mo", "2i", 0.3928, 0.3214, 0.1008], ["O", "2i", 0.1249, 0.4041, 0.116], ["O", "2i", 0.1741, 0.7703, 0.3002], ["O", "2i", 0.1978, 0.3081, 0.4675], ["O", "2i", 0.2129, 0.7871, 0.6084], ["O", "2i", 0.2528, 0.2474, 0.8149], ["O", "2i", 0.4085, 0.0635, 0.1289], ["O", "2i", 0.4379, 0.6618, 0.0521], ["O", "2i", 0.4565, 0.4214, 0.6033], ["O", "2i", 0.4653, 0.9574, 0.3929], ["O", "2i", 0.4837, 0.3895, 0.2271]], "relaxed_in": "r²SCAN", "starting_structure": "a calculated one from the Materials Project"}, "ground_state": {"method": "r²SCAN", "program": "dft", "energy_above_hull_meV_per_atom": 0, "magnetic_order": "none"}, "notes_on_the_results": {"notes": ["Electrons, whose edge lies at a point near k = (0.4, 0.25, 0.32): 20.6 mₑ at 7° from b, 68 at 2° from c and over 7400 normal to the bc plane, with a harmonic mean of 47.3. Their density-of-states mass, with all bands and valleys, is 25.2 mₑ. At the edge's own wavevector, the next band lies 0.05 eV higher. Among the states within 0.1 eV of the edge, that vertical distance falls to zero.", "Holes, whose edge lies at Γ: 2.36 mₑ at 14° from a, 3.49 at 14° from the normal to the ac plane and 2600 normal to the ab plane, with a harmonic mean of 4.22. Their density-of-states mass, with all bands and valleys, is 4.52 mₑ. At the edge's own wavevector, the next band lies 0.27 eV lower. Among the states within 0.1 eV of the edge, that vertical distance falls to about 0.19 eV.", "HSE06 puts the conduction bottom at zone-boundary point k = (0, 0.5, 0.5), so the electrons' masses may differ from these.", "With spin–orbit coupling the conduction bottom is at Γ, so the electrons' masses may differ from these."], "on_the_method": {"known_error": "We have no test on bands as narrow as its electrons' and holes', whose masses depend strongly on the functional, and whose real carriers often hop as small polarons."}}, "run_times": {"this_property": ["r²SCAN single point with band energies, 5 runs (30 atoms, 24 k-points): from 28 s (bands at 1 k-point) to 2.0 min (bands at 320 k-points) on 16 vCPUs (AMD EPYC), summing to 5.5 min.", "BoltzTraP2, band interpolation and Boltzmann transport (30 atoms, 13 bands, 316 irreducible k-points): 7 s on 4 vCPUs (AMD EPYC).", "Together these used 89 vCPU-minutes."]}}